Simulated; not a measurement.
{"material": "amorphous Sc₀.₆La₀.₄O₁.₅ on GaN", "family": "amorphous insulators on GaN and silicon carbide", "design": {"channel": "GaN", "host": "Sc", "guest": "La", "share": 0.4, "nitrogen": 0}, "what": "one periodic stack of amorphous Sc₀.₆La₀.₄O₁.₅ and GaN(0001), with two interfaces", "formula": "Ga120La17Sc25H18N120O72", "method": "Quenched from the melt with the learned potential PET-MAD, and partly relaxed in r²SCAN with the channel's inner planes held. The barriers use this stack's line-up, HSE06 edges for the channel, and dielectric-dependent PBE0 edges for the vibrating glass. The channel is two mirrored halves, whose backs are capped with hydrogen and face each other across a gap.", "check_against_measurements": {"summary": "Barriers for holes were compared with 18 photoemission values from three groups, mostly of simple oxides on GaN. A change of insulator within one group's values was 0.63 eV off, against 1.03 eV for predicting no change, but among the metal oxides alone it was hardly better than predicting no change. Barriers for electrons failed the same check (1.6 eV off, no better than no change), and oxynitrides, the interface's own dipole and the other properties are unchecked.", "properties": {"barrier for holes": {"bar": "missed, with an error in a change of 0.63 eV, where 0.5 was allowed and predicting no change gives 1.03", "least_change_taken_as_resolved": "0.65 eV"}}, "failed": {"barrier for electrons": "an error in a change of 1.63 eV, against a bar of 0.50 and 1.60 for predicting no change"}}, "known_limit": "Against 12 measured cases on GaN and SiC, ten of this method's conduction edges were within about 0.8 eV, as often high as low. MgO's was about 3 eV too low, and that of an oxide of Al and Ti 1.5 eV too high. So a change in the barrier for electrons between insulators was no better than predicting none.", "caveats": ["By our own rule, a cell is partly crystallised if its cations' strongest Bragg peak is over half a perfect crystal's. Glassy ones have 0.15 to 0.4 of it, and some lie between.", "The hybrid's gaps of these glasses can miss those of real films by about 2 eV either way. Silica's is 9.9 eV against a measured 8.9 (Afanas'ev and Stesmans, 2000), and MgO's barriers on GaN are 2.3 eV for holes and 0.1 for electrons, against a measured 1.2 and 2.8 (Supardan and colleagues, 2019)."], "quench_ps": 13.8, "partly_crystallised": false, "strongest_bragg_peak_of_the_cations": 0.28, "barriers_ev": {"electrons": 1.988, "holes": 0.481}, "r2scan_gap_at_one_k_point_ev": 2.411, "largest_force_left_ev_angstrom": 0.054, "structure_from_learned_potential": {"lattice_angstrom": [[9.567, 5.524, 0.0], [-9.567, 5.524, 0.0], [0.0, 0.0, 46.926]], "sites_fractional": [["Ga", 0.9986, 0.4992, 0.5913], ["Ga", 0.1673, 0.8313, 0.6016], ["Ga", 0.9994, 0.9942, 0.5967], ["Ga", 0.1686, 0.3349, 0.5996], ["Ga", 0.342, 0.6674, 0.6009], ["Ga", 0.3284, 0.1617, 0.5955], ["Ga", 0.5023, 0.4892, 0.5992], ["Ga", 0.6665, 0.8335, 0.5911], ["Ga", 0.5033, 0.0133, 0.6], ["Ga", 0.6764, 0.3358, 0.5976], ["Ga", 0.836, 0.6705, 0.5974], ["Ga", 0.8318, 0.1598, 0.5987], ["N", 0.172, 0.6655, 0.5862], ["N", 0.3305, 0.9932, 0.5845], ["N", 0.1622, 0.1675, 0.5834], ["N", 0.3383, 0.4996, 0.5857], ["N", 0.5012, 0.8404, 0.5856], ["N", 0.5033, 0.3263, 0.5837], ["N", 0.6641, 0.6636, 0.5845], ["N", 0.835, 0.997, 0.5828], ["N", 0.6707, 0.1677, 0.5836], ["N", 0.8362, 0.5059, 0.5824], ["N", 0.005, 0.8308, 0.5838], ["N", 0.9994, 0.3311, 0.5852], ["Ga", 0.1693, 0.669, 0.5429], ["Ga", 0.3328, 0.9984, 0.543], ["Ga", 0.166, 0.1671, 0.5423], ["Ga", 0.334, 0.4999, 0.5436], ["Ga", 0.4984, 0.8347, 0.5427], ["Ga", 0.5006, 0.3323, 0.5424], ["Ga", 0.666, 0.6646, 0.542], ["Ga", 0.835, 0.0011, 0.5414], ["Ga", 0.6666, 0.1664, 0.5426], ["Ga", 0.8323, 0.5004, 0.5412], ["Ga", 0.0015, 0.8331, 0.5426], ["Ga", 0.0002, 0.3313, 0.5424], ["N", 0.0, 0.5, 0.5289], ["N", 0.1667, 0.8333, 0.5289], ["N", 0.0, 0.0, 0.5289], ["N", 0.1667, 0.3333, 0.5289], ["N", 0.3333, 0.6667, 0.5289], ["N", 0.3333, 0.1667, 0.5289], ["N", 0.5, 0.5, 0.5289], ["N", 0.6667, 0.8333, 0.5289], ["N", 0.5, 0.0, 0.5289], ["N", 0.6667, 0.3333, 0.5289], ["N", 0.8333, 0.6667, 0.5289], ["N", 0.8333, 0.1667, 0.5289], ["Ga", 0.0, 0.5, 0.4872], ["Ga", 0.1667, 0.8333, 0.4872], ["Ga", 0.0, 0.0, 0.4872], ["Ga", 0.1667, 0.3333, 0.4872], ["Ga", 0.3333, 0.6667, 0.4872], ["Ga", 0.3333, 0.1667, 0.4872], ["Ga", 0.5, 0.5, 0.4872], ["Ga", 0.6667, 0.8333, 0.4872], ["Ga", 0.5, 0.0, 0.4872], ["Ga", 0.6667, 0.3333, 0.4872], ["Ga", 0.8333, 0.6667, 0.4872], ["Ga", 0.8333, 0.1667, 0.4872], ["N", 0.1667, 0.6667, 0.4736], ["N", 0.3333, 1.0, 0.4736], ["N", 0.1667, 0.1667, 0.4736], ["N", 0.3333, 0.5, 0.4736], ["N", 0.5, 0.8333, 0.4736], ["N", 0.5, 0.3333, 0.4736], ["N", 0.6667, 0.6667, 0.4736], ["N", 0.8333, 1.0, 0.4736], ["N", 0.6667, 0.1667, 0.4736], ["N", 0.8333, 0.5, 0.4736], ["N", 0.0, 0.8333, 0.4736], ["N", 1.0, 0.3333, 0.4736], ["Ga", 0.1667, 0.6667, 0.4319], ["Ga", 0.3333, 1.0, 0.4319], ["Ga", 0.1667, 0.1667, 0.4319], ["Ga", 0.3333, 0.5, 0.4319], ["Ga", 0.5, 0.8333, 0.4319], ["Ga", 0.5, 0.3333, 0.4319], ["Ga", 0.6667, 0.6667, 0.4319], ["Ga", 0.8333, 1.0, 0.4319], ["Ga", 0.6667, 0.1667, 0.4319], ["Ga", 0.8333, 0.5, 0.4319], ["Ga", 0.0, 0.8333, 0.4319], ["Ga", 1.0, 0.3333, 0.4319], ["N", 0.0, 0.5, 0.4182], ["N", 0.1667, 0.8333, 0.4182], ["N", 0.0, 0.0, 0.4182], ["N", 0.1667, 0.3333, 0.4182], ["N", 0.3333, 0.6667, 0.4182], ["N", 0.3333, 0.1667, 0.4182], ["N", 0.5, 0.5, 0.4182], ["N", 0.6667, 0.8333, 0.4182], ["N", 0.5, 0.0, 0.4182], ["N", 0.6667, 0.3333, 0.4182], ["N", 0.8333, 0.6667, 0.4182], ["N", 0.8333, 0.1667, 0.4182], ["Ga", 0.0, 0.5, 0.3765], ["Ga", 0.1667, 0.8333, 0.3765], ["Ga", 0.0, 0.0, 0.3765], ["Ga", 0.1667, 0.3333, 0.3765], ["Ga", 0.3333, 0.6667, 0.3765], ["Ga", 0.3333, 0.1667, 0.3765], ["Ga", 0.5, 0.5, 0.3765], ["Ga", 0.6667, 0.8333, 0.3765], ["Ga", 0.5, 0.0, 0.3765], ["Ga", 0.6667, 0.3333, 0.3765], ["Ga", 0.8333, 0.6667, 0.3765], ["Ga", 0.8333, 0.1667, 0.3765], ["N", 0.1667, 0.6667, 0.3629], ["N", 0.3333, 1.0, 0.3629], ["N", 0.1667, 0.1667, 0.3629], ["N", 0.3333, 0.5, 0.3629], ["N", 0.5, 0.8333, 0.3629], ["N", 0.5, 0.3333, 0.3629], ["N", 0.6667, 0.6667, 0.3629], ["N", 0.8333, 1.0, 0.3629], ["N", 0.6667, 0.1667, 0.3629], ["N", 0.8333, 0.5, 0.3629], ["N", 0.0, 0.8333, 0.3629], ["N", 1.0, 0.3333, 0.3629], ["H", 0.3333, 1.0, 0.3411], ["H", 0.1667, 0.1667, 0.3411], ["H", 0.3333, 0.5, 0.3411], ["H", 0.5, 0.8333, 0.3411], ["H", 0.6667, 0.6667, 0.3411], ["H", 0.6667, 0.1667, 0.3411], ["H", 0.8333, 0.5, 0.3411], ["H", 0.0, 0.8333, 0.3411], ["H", 1.0, 0.3333, 0.3411], ["Ga", 0.0054, 0.502, 0.9993], ["Ga", 0.1724, 0.8367, 0.999], ["Ga", 0.0038, 0.9979, 0.0001], ["Ga", 0.1659, 0.3287, 0.0012], ["Ga", 0.3371, 0.6692, 0.0088], ["Ga", 0.3358, 0.1662, 0.9995], ["Ga", 0.5015, 0.4996, 0.9998], ["Ga", 0.673, 0.8395, 0.9995], ["Ga", 0.5026, 0.0019, 0.9992], ["Ga", 0.6684, 0.3356, 0.9984], ["Ga", 0.8411, 0.6676, 0.0], ["Ga", 0.835, 0.1686, 0.0015], ["N", 0.1696, 0.6697, 0.0138], ["N", 0.3371, 0.0006, 0.0137], ["N", 0.1698, 0.1643, 0.0141], ["N", 0.3342, 0.4994, 0.0137], ["N", 0.5048, 0.8363, 0.0142], ["N", 0.5022, 0.3344, 0.0134], ["N", 0.6702, 0.6687, 0.0124], ["N", 0.8386, 0.0024, 0.0139], ["N", 0.6668, 0.1679, 0.0133], ["N", 0.8366, 0.4994, 0.0133], ["N", 0.0058, 0.834, 0.0141], ["N", 0.0032, 0.3355, 0.0145], ["Ga", 0.1644, 0.6671, 0.0562], ["Ga", 0.3337, 0.0002, 0.0551], ["Ga", 0.1672, 0.1655, 0.0554], ["Ga", 0.3335, 0.4977, 0.0564], ["Ga", 0.5031, 0.8365, 0.0564], ["Ga", 0.5006, 0.3329, 0.055], ["Ga", 0.6676, 0.667, 0.0547], ["Ga", 0.8347, 0.0006, 0.0554], ["Ga", 0.6666, 0.1675, 0.055], ["Ga", 0.8332, 0.4995, 0.0549], ["Ga", 0.0008, 0.8336, 0.0554], ["Ga", 0.0002, 0.3338, 0.0556], ["N", 0.0, 0.5, 0.069], ["N", 0.1667, 0.8333, 0.069], ["N", 0.0, 0.0, 0.069], ["N", 0.1667, 0.3333, 0.069], ["N", 0.3333, 0.6667, 0.069], ["N", 0.3333, 0.1667, 0.069], ["N", 0.5, 0.5, 0.069], ["N", 0.6667, 0.8333, 0.069], ["N", 0.5, 0.0, 0.069], ["N", 0.6667, 0.3333, 0.069], ["N", 0.8333, 0.6667, 0.069], ["N", 0.8333, 0.1667, 0.069], ["Ga", 0.0, 0.5, 0.1107], ["Ga", 0.1667, 0.8333, 0.1107], ["Ga", 0.0, 0.0, 0.1107], ["Ga", 0.1667, 0.3333, 0.1107], ["Ga", 0.3333, 0.6667, 0.1107], ["Ga", 0.3333, 0.1667, 0.1107], ["Ga", 0.5, 0.5, 0.1107], ["Ga", 0.6667, 0.8333, 0.1107], ["Ga", 0.5, 0.0, 0.1107], ["Ga", 0.6667, 0.3333, 0.1107], ["Ga", 0.8333, 0.6667, 0.1107], ["Ga", 0.8333, 0.1667, 0.1107], ["N", 0.1667, 0.6667, 0.1243], ["N", 0.3333, 1.0, 0.1243], ["N", 0.1667, 0.1667, 0.1243], ["N", 0.3333, 0.5, 0.1243], ["N", 0.5, 0.8333, 0.1243], ["N", 0.5, 0.3333, 0.1243], ["N", 0.6667, 0.6667, 0.1243], ["N", 0.8333, 1.0, 0.1243], ["N", 0.6667, 0.1667, 0.1243], ["N", 0.8333, 0.5, 0.1243], ["N", 0.0, 0.8333, 0.1243], ["N", 1.0, 0.3333, 0.1243], ["Ga", 0.1667, 0.6667, 0.166], ["Ga", 0.3333, 1.0, 0.166], ["Ga", 0.1667, 0.1667, 0.166], ["Ga", 0.3333, 0.5, 0.166], ["Ga", 0.5, 0.8333, 0.166], ["Ga", 0.5, 0.3333, 0.166], ["Ga", 0.6667, 0.6667, 0.166], ["Ga", 0.8333, 1.0, 0.166], ["Ga", 0.6667, 0.1667, 0.166], ["Ga", 0.8333, 0.5, 0.166], ["Ga", 0.0, 0.8333, 0.166], ["Ga", 1.0, 0.3333, 0.166], ["N", 0.0, 0.5, 0.1797], ["N", 0.1667, 0.8333, 0.1797], ["N", 0.0, 0.0, 0.1797], ["N", 0.1667, 0.3333, 0.1797], ["N", 0.3333, 0.6667, 0.1797], ["N", 0.3333, 0.1667, 0.1797], ["N", 0.5, 0.5, 0.1797], ["N", 0.6667, 0.8333, 0.1797], ["N", 0.5, 0.0, 0.1797], ["N", 0.6667, 0.3333, 0.1797], ["N", 0.8333, 0.6667, 0.1797], ["N", 0.8333, 0.1667, 0.1797], ["Ga", 0.0, 0.5, 0.2214], ["Ga", 0.1667, 0.8333, 0.2214], ["Ga", 0.0, 0.0, 0.2214], ["Ga", 0.1667, 0.3333, 0.2214], ["Ga", 0.3333, 0.6667, 0.2214], ["Ga", 0.3333, 0.1667, 0.2214], ["Ga", 0.5, 0.5, 0.2214], ["Ga", 0.6667, 0.8333, 0.2214], ["Ga", 0.5, 0.0, 0.2214], ["Ga", 0.6667, 0.3333, 0.2214], ["Ga", 0.8333, 0.6667, 0.2214], ["Ga", 0.8333, 0.1667, 0.2214], ["N", 0.1667, 0.6667, 0.235], ["N", 0.3333, 1.0, 0.235], ["N", 0.1667, 0.1667, 0.235], ["N", 0.3333, 0.5, 0.235], ["N", 0.5, 0.8333, 0.235], ["N", 0.5, 0.3333, 0.235], ["N", 0.6667, 0.6667, 0.235], ["N", 0.8333, 1.0, 0.235], ["N", 0.6667, 0.1667, 0.235], ["N", 0.8333, 0.5, 0.235], ["N", 0.0, 0.8333, 0.235], ["N", 1.0, 0.3333, 0.235], ["H", 0.3333, 1.0, 0.2568], ["H", 0.1667, 0.1667, 0.2568], ["H", 0.3333, 0.5, 0.2568], ["H", 0.5, 0.8333, 0.2568], ["H", 0.6667, 0.6667, 0.2568], ["H", 0.6667, 0.1667, 0.2568], ["H", 0.8333, 0.5, 0.2568], ["H", 0.0, 0.8333, 0.2568], ["H", 1.0, 0.3333, 0.2568], ["O", 0.0214, 0.5064, 0.9606], ["La", 0.1781, 0.1452, 0.8143], ["Sc", 0.7329, 0.9629, 0.7733], ["O", 0.003, 0.9919, 0.9599], ["Sc", 0.8077, 0.247, 0.8235], ["O", 0.0734, 0.9356, 0.843], ["La", 0.6774, 0.6753, 0.9357], ["O", 0.0391, 0.0977, 0.7426], ["O", 0.9886, 0.969, 0.6353], ["O", 0.4124, 0.2964, 0.8021], ["O", 0.0106, 0.103, 0.8987], ["O", 0.2845, 0.3342, 0.7376], ["O", 0.6159, 0.4859, 0.9048], ["La", 0.839, 0.0497, 0.7045], ["Sc", 0.021, 0.8424, 0.9383], ["O", 0.6254, 0.1256, 0.8486], ["O", 0.2853, 0.135, 0.6332], ["O", 0.1607, 0.3078, 0.9626], ["La", 0.255, 0.8877, 0.8639], ["O", 0.3005, 0.2569, 0.6829], ["O", 0.9379, 0.4627, 0.8097], ["Sc", 0.3094, 0.944, 0.7761], ["O", 0.373, 0.7779, 0.845], ["La", 0.2513, 0.4996, 0.9293], ["O", 0.0693, 0.6669, 0.8537], ["O", 0.7461, 0.3678, 0.6342], ["O", 0.8474, 0.8791, 0.7927], ["O", 0.6743, 0.3468, 0.9585], ["O", 0.8022, 0.6772, 0.8398], ["Sc", 0.4477, 0.6913, 0.8726], ["O", 0.634, 0.3855, 0.744], ["O", 0.2446, 0.5526, 0.8827], ["La", 0.8211, 0.5395, 0.8763], ["O", 0.4926, 0.9836, 0.9601], ["O", 0.455, 0.5369, 0.8503], ["O", 0.7642, 0.0657, 0.8096], ["O", 0.6022, 0.5805, 0.6863], ["Sc", 0.5235, 0.222, 0.8222], ["O", 0.5197, 0.4533, 0.6369], ["La", 0.8511, 0.4295, 0.7649], ["O", 0.7241, 0.0584, 0.9034], ["O", 0.1534, 0.807, 0.6414], ["La", 0.3809, 0.5039, 0.6692], ["O", 0.2826, 0.6425, 0.6993], ["O", 0.3281, 0.3446, 0.9099], ["O", 0.4206, 0.9069, 0.7454], ["O", 0.6704, 0.8565, 0.9608], ["O", 0.5463, 0.8182, 0.7901], ["O", 0.8945, 0.6726, 0.7619], ["Sc", 0.9539, 0.8936, 0.759], ["O", 0.056, 0.9966, 0.689], ["Sc", 0.7179, 0.1974, 0.6593], ["Sc", 0.6011, 0.1498, 0.89], ["Sc", 0.4933, 0.3335, 0.9376], ["O", 0.6152, 0.3681, 0.8532], ["Sc", 0.5577, 0.9301, 0.8268], ["O", 0.2143, 0.7323, 0.7837], ["Sc", 0.1063, 0.2999, 0.7548], ["O", 0.1823, 0.8472, 0.9596], ["O", 0.618, 0.2995, 0.6826], ["O", 0.7913, 0.3282, 0.8994], ["O", 0.4874, 0.4931, 0.9606], ["O", 0.0165, 0.3318, 0.9202], ["La", 0.5632, 0.1401, 0.7264], ["O", 0.9708, 0.2948, 0.8503], ["O", 0.4518, 0.1862, 0.9069], ["O", 0.3545, 0.1629, 0.9604], ["Sc", 0.9933, 0.8131, 0.6608], ["La", 0.3851, 0.861, 0.6717], ["O", 0.877, 0.7595, 0.9027], ["Sc", 0.7055, 0.5025, 0.6609], ["La", 0.6098, 0.6505, 0.8117], ["Sc", 0.4456, 0.3474, 0.7614], ["O", 0.3608, 0.1327, 0.7491], ["O", 0.8924, 0.2792, 0.6871], ["La", 0.1531, 0.5181, 0.8354], ["O", 0.842, 0.1806, 0.9621], ["O", 0.8092, 0.1199, 0.636], ["La", 0.033, 0.5056, 0.6933], ["O", 0.5056, 0.0638, 0.6384], ["O", 0.3543, 0.0432, 0.6933], ["Sc", 0.5799, 0.9178, 0.9303], ["O", 0.5005, 0.7182, 0.9144], ["O", 0.773, 0.8608, 0.7367], ["O", 0.5274, 0.563, 0.7649], ["O", 0.831, 0.6735, 0.6362], ["Sc", 0.2259, 0.1309, 0.7175], ["O", 0.1292, 0.9458, 0.7824], ["O", 0.3029, 0.198, 0.8583], ["Sc", 0.9079, 0.2211, 0.8885], ["Sc", 0.8564, 0.3525, 0.9424], ["Sc", 0.2151, 0.148, 0.8963], ["La", 0.9999, 0.7319, 0.8104], ["Sc", 0.43, 0.1895, 0.6638], ["O", 0.6202, 0.0222, 0.689], ["Sc", 0.3486, 0.0039, 0.936], ["O", 0.8647, 0.6878, 0.9613], ["O", 0.1793, 0.9551, 0.9081], ["O", 0.7698, 0.122, 0.7452], ["Sc", 0.466, 0.3905, 0.8734], ["Sc", 0.9957, 0.1597, 0.9434], ["O", 0.1409, 0.3256, 0.7955], ["La", 0.7016, 0.6185, 0.7288], ["O", 0.8999, 0.6229, 0.6874], ["O", 0.6368, 0.8258, 0.8495], ["O", 0.3871, 0.0106, 0.8157], ["O", 0.1715, 0.3349, 0.6391], ["La", 0.8687, 0.8928, 0.8649], ["O", 0.3795, 0.6845, 0.6391], ["O", 0.4394, 0.9442, 0.9028], ["La", 0.346, 0.6834, 0.7536], ["O", 0.0557, 0.4463, 0.7405], ["O", 0.6739, 0.2634, 0.7951], ["Sc", 0.1357, 0.1458, 0.6544]]}, "structure_after_r2scan": {"lattice_angstrom": [[9.567, 5.524, 0.0], [-9.567, 5.524, 0.0], [0.0, 0.0, 46.926]], "sites_fractional": [["Ga", 0.9958, 0.4989, 0.592], ["Ga", 0.1641, 0.8314, 0.6019], ["Ga", 0.9974, 0.9946, 0.5965], ["Ga", 0.1662, 0.3353, 0.5992], ["Ga", 0.3393, 0.6681, 0.6009], ["Ga", 0.3256, 0.1616, 0.5958], ["Ga", 0.4994, 0.4893, 0.5994], ["Ga", 0.6652, 0.8342, 0.5919], ["Ga", 0.5011, 0.0145, 0.6001], ["Ga", 0.6742, 0.3365, 0.5979], ["Ga", 0.8336, 0.6705, 0.5976], ["Ga", 0.8296, 0.1604, 0.5992], ["N", 0.1692, 0.6658, 0.5863], ["N", 0.3278, 0.9935, 0.5846], ["N", 0.1604, 0.1678, 0.5832], ["N", 0.3365, 0.5006, 0.5855], ["N", 0.5, 0.8412, 0.5857], ["N", 0.5009, 0.3263, 0.5839], ["N", 0.6617, 0.6638, 0.5845], ["N", 0.8329, 0.9978, 0.5829], ["N", 0.6691, 0.1687, 0.5837], ["N", 0.8343, 0.5063, 0.5824], ["N", 0.0027, 0.8308, 0.5838], ["N", 0.997, 0.3314, 0.5849], ["Ga", 0.1687, 0.6689, 0.5433], ["Ga", 0.3324, 0.9984, 0.5432], ["Ga", 0.1658, 0.1672, 0.5424], ["Ga", 0.3339, 0.5, 0.5437], ["Ga", 0.4984, 0.8351, 0.543], ["Ga", 0.5003, 0.3322, 0.5427], ["Ga", 0.6657, 0.6648, 0.5423], ["Ga", 0.8346, 0.0011, 0.5417], ["Ga", 0.6665, 0.1666, 0.5429], ["Ga", 0.8321, 0.5006, 0.5414], ["Ga", 0.0014, 0.833, 0.5428], ["Ga", 0.9997, 0.3315, 0.5426], ["N", 0.0, 0.5, 0.5289], ["N", 0.1667, 0.8333, 0.5289], ["N", 0.0, 0.0, 0.5289], ["N", 0.1667, 0.3333, 0.5289], ["N", 0.3333, 0.6667, 0.5289], ["N", 0.3333, 0.1667, 0.5289], ["N", 0.5, 0.5, 0.5289], ["N", 0.6667, 0.8333, 0.5289], ["N", 0.5, 0.0, 0.5289], ["N", 0.6667, 0.3333, 0.5289], ["N", 0.8333, 0.6667, 0.5289], ["N", 0.8333, 0.1667, 0.5289], ["Ga", 0.0, 0.5, 0.4872], ["Ga", 0.1667, 0.8333, 0.4872], ["Ga", 0.0, 0.0, 0.4872], ["Ga", 0.1667, 0.3333, 0.4872], ["Ga", 0.3333, 0.6667, 0.4872], ["Ga", 0.3333, 0.1667, 0.4872], ["Ga", 0.5, 0.5, 0.4872], ["Ga", 0.6667, 0.8333, 0.4872], ["Ga", 0.5, 0.0, 0.4872], ["Ga", 0.6667, 0.3333, 0.4872], ["Ga", 0.8333, 0.6667, 0.4872], ["Ga", 0.8333, 0.1667, 0.4872], ["N", 0.1667, 0.6667, 0.4736], ["N", 0.3333, 1.0, 0.4736], ["N", 0.1667, 0.1667, 0.4736], ["N", 0.3333, 0.5, 0.4736], ["N", 0.5, 0.8333, 0.4736], ["N", 0.5, 0.3333, 0.4736], ["N", 0.6667, 0.6667, 0.4736], ["N", 0.8333, 1.0, 0.4736], ["N", 0.6667, 0.1667, 0.4736], ["N", 0.8333, 0.5, 0.4736], ["N", 0.0, 0.8333, 0.4736], ["N", 1.0, 0.3333, 0.4736], ["Ga", 0.1667, 0.6667, 0.4319], ["Ga", 0.3333, 1.0, 0.4319], ["Ga", 0.1667, 0.1667, 0.4319], ["Ga", 0.3333, 0.5, 0.4319], ["Ga", 0.5, 0.8333, 0.4319], ["Ga", 0.5, 0.3333, 0.4319], ["Ga", 0.6667, 0.6667, 0.4319], ["Ga", 0.8333, 1.0, 0.4319], ["Ga", 0.6667, 0.1667, 0.4319], ["Ga", 0.8333, 0.5, 0.4319], ["Ga", 0.0, 0.8333, 0.4319], ["Ga", 1.0, 0.3333, 0.4319], ["N", 0.0, 0.5, 0.4182], ["N", 0.1667, 0.8333, 0.4182], ["N", 0.0, 0.0, 0.4182], ["N", 0.1667, 0.3333, 0.4182], ["N", 0.3333, 0.6667, 0.4182], ["N", 0.3333, 0.1667, 0.4182], ["N", 0.5, 0.5, 0.4182], ["N", 0.6667, 0.8333, 0.4182], ["N", 0.5, 0.0, 0.4182], ["N", 0.6667, 0.3333, 0.4182], ["N", 0.8333, 0.6667, 0.4182], ["N", 0.8333, 0.1667, 0.4182], ["Ga", 0.0, 0.5, 0.3765], ["Ga", 0.1667, 0.8333, 0.3765], ["Ga", 0.0, 0.0, 0.3765], ["Ga", 0.1667, 0.3333, 0.3765], ["Ga", 0.3333, 0.6667, 0.3765], ["Ga", 0.3333, 0.1667, 0.3765], ["Ga", 0.5, 0.5, 0.3765], ["Ga", 0.6667, 0.8333, 0.3765], ["Ga", 0.5, 0.0, 0.3765], ["Ga", 0.6667, 0.3333, 0.3765], ["Ga", 0.8333, 0.6667, 0.3765], ["Ga", 0.8333, 0.1667, 0.3765], ["N", 0.1667, 0.6667, 0.3629], ["N", 0.3333, 1.0, 0.3629], ["N", 0.1667, 0.1667, 0.3629], ["N", 0.3333, 0.5, 0.3629], ["N", 0.5, 0.8333, 0.3629], ["N", 0.5, 0.3333, 0.3629], ["N", 0.6667, 0.6667, 0.3629], ["N", 0.8333, 1.0, 0.3629], ["N", 0.6667, 0.1667, 0.3629], ["N", 0.8333, 0.5, 0.3629], ["N", 0.0, 0.8333, 0.3629], ["N", 1.0, 0.3333, 0.3629], ["H", 0.3333, 1.0, 0.3411], ["H", 0.1667, 0.1667, 0.3411], ["H", 0.3333, 0.5, 0.3411], ["H", 0.5, 0.8333, 0.3411], ["H", 0.6667, 0.6667, 0.3411], ["H", 0.6667, 0.1667, 0.3411], ["H", 0.8333, 0.5, 0.3411], ["H", 0.0, 0.8333, 0.3411], ["H", 1.0, 0.3333, 0.3411], ["Ga", 0.0017, 0.5014, 0.9992], ["Ga", 0.1688, 0.837, 0.9989], ["Ga", 0.0007, 0.998, 0.9998], ["Ga", 0.1625, 0.3281, 0.0007], ["Ga", 0.3345, 0.669, 0.0083], ["Ga", 0.3333, 0.1658, 0.9995], ["Ga", 0.4987, 0.4991, 0.9996], ["Ga", 0.6696, 0.8388, 0.9993], ["Ga", 0.499, 0.0009, 0.999], ["Ga", 0.6651, 0.335, 0.9983], ["Ga", 0.8376, 0.6676, 0.9996], ["Ga", 0.832, 0.1685, 0.0012], ["N", 0.167, 0.6696, 0.0137], ["N", 0.3343, 0.0001, 0.0138], ["N", 0.1671, 0.1641, 0.014], ["N", 0.3312, 0.4989, 0.0137], ["N", 0.5023, 0.8362, 0.0143], ["N", 0.4997, 0.3343, 0.0135], ["N", 0.6671, 0.6684, 0.0126], ["N", 0.8357, 0.0023, 0.0138], ["N", 0.6638, 0.1674, 0.0133], ["N", 0.8336, 0.4996, 0.0133], ["N", 0.0025, 0.8341, 0.014], ["N", 0.0004, 0.3352, 0.0145], ["Ga", 0.164, 0.6671, 0.0559], ["Ga", 0.3334, 0.0002, 0.0549], ["Ga", 0.1668, 0.1655, 0.0552], ["Ga", 0.3331, 0.4976, 0.056], ["Ga", 0.5028, 0.8364, 0.0561], ["Ga", 0.5003, 0.3329, 0.0549], ["Ga", 0.6672, 0.6671, 0.0545], ["Ga", 0.8343, 0.0006, 0.0551], ["Ga", 0.6661, 0.1673, 0.0548], ["Ga", 0.8327, 0.4996, 0.0547], ["Ga", 0.0003, 0.8337, 0.0551], ["Ga", 0.9999, 0.3337, 0.0554], ["N", 0.0, 0.5, 0.069], ["N", 0.1667, 0.8333, 0.069], ["N", 0.0, 0.0, 0.069], ["N", 0.1667, 0.3333, 0.069], ["N", 0.3333, 0.6667, 0.069], ["N", 0.3333, 0.1667, 0.069], ["N", 0.5, 0.5, 0.069], ["N", 0.6667, 0.8333, 0.069], ["N", 0.5, 0.0, 0.069], ["N", 0.6667, 0.3333, 0.069], ["N", 0.8333, 0.6667, 0.069], ["N", 0.8333, 0.1667, 0.069], ["Ga", 0.0, 0.5, 0.1107], ["Ga", 0.1667, 0.8333, 0.1107], ["Ga", 0.0, 0.0, 0.1107], ["Ga", 0.1667, 0.3333, 0.1107], ["Ga", 0.3333, 0.6667, 0.1107], ["Ga", 0.3333, 0.1667, 0.1107], ["Ga", 0.5, 0.5, 0.1107], ["Ga", 0.6667, 0.8333, 0.1107], ["Ga", 0.5, 0.0, 0.1107], ["Ga", 0.6667, 0.3333, 0.1107], ["Ga", 0.8333, 0.6667, 0.1107], ["Ga", 0.8333, 0.1667, 0.1107], ["N", 0.1667, 0.6667, 0.1243], ["N", 0.3333, 1.0, 0.1243], ["N", 0.1667, 0.1667, 0.1243], ["N", 0.3333, 0.5, 0.1243], ["N", 0.5, 0.8333, 0.1243], ["N", 0.5, 0.3333, 0.1243], ["N", 0.6667, 0.6667, 0.1243], ["N", 0.8333, 1.0, 0.1243], ["N", 0.6667, 0.1667, 0.1243], ["N", 0.8333, 0.5, 0.1243], ["N", 0.0, 0.8333, 0.1243], ["N", 1.0, 0.3333, 0.1243], ["Ga", 0.1667, 0.6667, 0.166], ["Ga", 0.3333, 1.0, 0.166], ["Ga", 0.1667, 0.1667, 0.166], ["Ga", 0.3333, 0.5, 0.166], ["Ga", 0.5, 0.8333, 0.166], ["Ga", 0.5, 0.3333, 0.166], ["Ga", 0.6667, 0.6667, 0.166], ["Ga", 0.8333, 1.0, 0.166], ["Ga", 0.6667, 0.1667, 0.166], ["Ga", 0.8333, 0.5, 0.166], ["Ga", 0.0, 0.8333, 0.166], ["Ga", 1.0, 0.3333, 0.166], ["N", 0.0, 0.5, 0.1797], ["N", 0.1667, 0.8333, 0.1797], ["N", 0.0, 0.0, 0.1797], ["N", 0.1667, 0.3333, 0.1797], ["N", 0.3333, 0.6667, 0.1797], ["N", 0.3333, 0.1667, 0.1797], ["N", 0.5, 0.5, 0.1797], ["N", 0.6667, 0.8333, 0.1797], ["N", 0.5, 0.0, 0.1797], ["N", 0.6667, 0.3333, 0.1797], ["N", 0.8333, 0.6667, 0.1797], ["N", 0.8333, 0.1667, 0.1797], ["Ga", 0.0, 0.5, 0.2214], ["Ga", 0.1667, 0.8333, 0.2214], ["Ga", 0.0, 0.0, 0.2214], ["Ga", 0.1667, 0.3333, 0.2214], ["Ga", 0.3333, 0.6667, 0.2214], ["Ga", 0.3333, 0.1667, 0.2214], ["Ga", 0.5, 0.5, 0.2214], ["Ga", 0.6667, 0.8333, 0.2214], ["Ga", 0.5, 0.0, 0.2214], ["Ga", 0.6667, 0.3333, 0.2214], ["Ga", 0.8333, 0.6667, 0.2214], ["Ga", 0.8333, 0.1667, 0.2214], ["N", 0.1667, 0.6667, 0.235], ["N", 0.3333, 1.0, 0.235], ["N", 0.1667, 0.1667, 0.235], ["N", 0.3333, 0.5, 0.235], ["N", 0.5, 0.8333, 0.235], ["N", 0.5, 0.3333, 0.235], ["N", 0.6667, 0.6667, 0.235], ["N", 0.8333, 1.0, 0.235], ["N", 0.6667, 0.1667, 0.235], ["N", 0.8333, 0.5, 0.235], ["N", 0.0, 0.8333, 0.235], ["N", 1.0, 0.3333, 0.235], ["H", 0.3333, 1.0, 0.2568], ["H", 0.1667, 0.1667, 0.2568], ["H", 0.3333, 0.5, 0.2568], ["H", 0.5, 0.8333, 0.2568], ["H", 0.6667, 0.6667, 0.2568], ["H", 0.6667, 0.1667, 0.2568], ["H", 0.8333, 0.5, 0.2568], ["H", 0.0, 0.8333, 0.2568], ["H", 1.0, 0.3333, 0.2568], ["O", 0.0127, 0.5051, 0.9606], ["La", 0.1657, 0.1526, 0.8136], ["Sc", 0.7153, 0.9676, 0.7729], ["O", 0.995, 0.9923, 0.9599], ["Sc", 0.7868, 0.2498, 0.824], ["O", 0.0622, 0.9468, 0.8437], ["La", 0.6676, 0.6734, 0.9347], ["O", 0.0259, 0.1026, 0.7426], ["O", 0.9815, 0.9696, 0.6348], ["O", 0.3982, 0.3011, 0.8011], ["O", 0.0036, 0.1061, 0.898], ["O", 0.2673, 0.338, 0.7368], ["O", 0.6055, 0.4824, 0.9048], ["La", 0.8297, 0.0574, 0.7049], ["Sc", 0.0114, 0.8431, 0.9379], ["O", 0.6053, 0.1258, 0.8488], ["O", 0.2754, 0.1345, 0.633], ["O", 0.1521, 0.3052, 0.9624], ["La", 0.246, 0.8917, 0.8632], ["O", 0.2887, 0.2594, 0.6825], ["O", 0.9188, 0.4671, 0.8108], ["Sc", 0.2943, 0.9471, 0.7753], ["O", 0.3553, 0.7753, 0.8441], ["La", 0.2449, 0.4951, 0.9279], ["O", 0.0566, 0.6724, 0.8541], ["O", 0.7444, 0.3729, 0.6342], ["O", 0.8324, 0.889, 0.7931], ["O", 0.6677, 0.3429, 0.9588], ["O", 0.7899, 0.6835, 0.8398], ["Sc", 0.4358, 0.6954, 0.8719], ["O", 0.6208, 0.3922, 0.7437], ["O", 0.2325, 0.5518, 0.8823], ["La", 0.8125, 0.5423, 0.8752], ["O", 0.4816, 0.9777, 0.9603], ["O", 0.4441, 0.5407, 0.8501], ["O", 0.7415, 0.0699, 0.8089], ["O", 0.5913, 0.583, 0.6855], ["Sc", 0.504, 0.2242, 0.8223], ["O", 0.5103, 0.4504, 0.637], ["La", 0.8348, 0.4323, 0.7656], ["O", 0.7173, 0.0583, 0.9037], ["O", 0.1455, 0.8086, 0.6416], ["La", 0.3689, 0.5051, 0.6695], ["O", 0.2768, 0.6446, 0.6994], ["O", 0.3181, 0.3394, 0.909], ["O", 0.4045, 0.9092, 0.7445], ["O", 0.6601, 0.8528, 0.9608], ["O", 0.5292, 0.8194, 0.7895], ["O", 0.8755, 0.6787, 0.7629], ["Sc", 0.9378, 0.8998, 0.7595], ["O", 0.0435, 0.0013, 0.6889], ["Sc", 0.7098, 0.2008, 0.6594], ["Sc", 0.5924, 0.1462, 0.8904], ["Sc", 0.4873, 0.3312, 0.9372], ["O", 0.6081, 0.3773, 0.8516], ["Sc", 0.5382, 0.9319, 0.8256], ["O", 0.1968, 0.7371, 0.7838], ["Sc", 0.0902, 0.3047, 0.7545], ["O", 0.1726, 0.8491, 0.9599], ["O", 0.6079, 0.3023, 0.682], ["O", 0.7823, 0.3272, 0.8989], ["O", 0.4821, 0.4902, 0.9607], ["O", 0.0071, 0.3307, 0.9202], ["La", 0.5499, 0.1448, 0.7261], ["O", 0.9551, 0.2931, 0.8494], ["O", 0.4445, 0.1825, 0.9074], ["O", 0.3505, 0.1625, 0.9608], ["Sc", 0.9841, 0.8165, 0.661], ["La", 0.3782, 0.8647, 0.6722], ["O", 0.867, 0.7617, 0.9027], ["Sc", 0.6956, 0.5054, 0.6612], ["La", 0.5971, 0.655, 0.8112], ["Sc", 0.4311, 0.3531, 0.7605], ["O", 0.3461, 0.1376, 0.7484], ["O", 0.881, 0.2873, 0.6876], ["La", 0.1371, 0.5203, 0.8349], ["O", 0.8354, 0.1801, 0.9622], ["O", 0.8058, 0.1234, 0.6365], ["La", 0.0224, 0.5134, 0.6944], ["O", 0.5005, 0.0675, 0.6379], ["O", 0.3438, 0.0449, 0.6924], ["Sc", 0.5701, 0.9146, 0.9301], ["O", 0.4912, 0.7163, 0.9138], ["O", 0.7593, 0.8678, 0.7368], ["O", 0.5103, 0.5679, 0.7638], ["O", 0.8242, 0.6748, 0.636], ["Sc", 0.2107, 0.1365, 0.7176], ["O", 0.1152, 0.953, 0.7822], ["O", 0.3051, 0.1986, 0.857], ["Sc", 0.8999, 0.2231, 0.8879], ["Sc", 0.8493, 0.3519, 0.9419], ["Sc", 0.2056, 0.1454, 0.8942], ["La", 0.9883, 0.7391, 0.8101], ["Sc", 0.4196, 0.1934, 0.6636], ["O", 0.6114, 0.0262, 0.6887], ["Sc", 0.3399, 0.0027, 0.9359], ["O", 0.8556, 0.6883, 0.9611], ["O", 0.1716, 0.9568, 0.9084], ["O", 0.7612, 0.1328, 0.7455], ["Sc", 0.4589, 0.3951, 0.8727], ["Sc", 0.987, 0.1582, 0.9426], ["O", 0.13, 0.3341, 0.7951], ["La", 0.6886, 0.6251, 0.7287], ["O", 0.8889, 0.6306, 0.688], ["O", 0.6213, 0.8309, 0.8489], ["O", 0.3752, 0.0104, 0.8149], ["O", 0.1644, 0.3355, 0.6383], ["La", 0.8534, 0.8954, 0.8644], ["O", 0.3723, 0.6865, 0.6391], ["O", 0.4305, 0.9405, 0.903], ["La", 0.3292, 0.6829, 0.7534], ["O", 0.0469, 0.4568, 0.7411], ["O", 0.656, 0.2676, 0.7951], ["Sc", 0.1254, 0.147, 0.6541]]}, "definitions": "The barrier for holes is the channel's valence edge less the insulator's, and that for electrons is the insulator's conduction edge less the channel's. By our own rule, the glass's valence edge passes over one filled level for every 20 anions, which in oxides usually puts it 0.2 to 0.7 eV under the highest, and with nitrogen can put it further. Its conduction edge passes over up to as many empty levels that are spread over fewer than ten atoms.", "run_times": ["r²SCAN and HSE06 on the channel's crystal (4 atoms): 11 s on 16 vCPUs (Intel Xeon).", "melt, quench and vibrations of the glass with PET-MAD, 6 runs (100 atoms): 1,692 to 2,012 s each on 4 vCPUs (AMD EPYC).", "r²SCAN relaxation of the glass in the DFT code, 6 runs (100 atoms): 200 to 399 s each on 16 vCPUs (AMD EPYC, Intel Xeon).", "levels of the glass in the DFT code, once with HSE06 and twice with dielectric-dependent PBE0, 6 runs (100 atoms): 235 to 506 s each on 16 vCPUs (AMD EPYC, Intel Xeon).", "melt and quench of the insulator on the channel with PET-MAD, 10 runs (282 atoms): 1,252 to 2,584 s each on 16 vCPUs (AMD EPYC).", "r²SCAN relaxation of the stack in the DFT code, 10 runs (372 atoms): 445 to 986 s each on 16 vCPUs (Intel Xeon)."]}